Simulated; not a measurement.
{"formula": "BaPdF6", "space_group": "R-3m", "property": "electric field gradients and quadrupole couplings", "method": {"name": "r²SCAN", "program": "dft", "known_error": "In our tests on 74 crystals, 83 quadrupole couplings of various elements lay typically 10% from the measured ones, and within 25% four times in five, though small ones can be far off."}, "notes": ["The gradients are for atoms at rest. Vzz is the tensor's principal value of largest size. A coupling is the size of eQVzz/h, for the isotope's tabulated quadrupole moment Q (Stone, IAEA, INDC(NDS)-0833, 2021).", "The remaining notes are on the crystal's structure and ground state.", "In our tests on compounds of Rh, Ir, Pd, Pt or Au with oxygen or a halogen, the gap in r²SCAN was typically 30 to 50% narrower than HSE06's, which may itself be too wide."], "structure": {"cell": {"a": 7.476, "c": 7.179}, "sites": [["Ba", "3a", 0, 0, 0], ["Pd", "3b", 0, 0, 0.5], ["F", "18h", 0.1167, 0.8833, 0.664]], "relaxed_in": "r²SCAN", "starting_structure": "a calculated one from the Open Quantum Materials Database"}, "values": {"sites": {"Ba": {"Vzz_1e21_V_per_m2": 0.65, "asymmetry": 0.0, "Vzz_axis": "along c", "isotope": "137Ba", "quadrupole_coupling_size_MHz": 3.7, "highest_NQR_line_MHz": 1.85}, "Pd": {"Vzz_1e21_V_per_m2": null}, "F": {"Vzz_1e21_V_per_m2": 21.6, "asymmetry": 0.18}}}, "ground_state": {"method": "r²SCAN", "program": "dft", "energy_above_hull_meV_per_atom": 0, "magnetic_order": "none"}, "notes_on_the_results": {"notes": ["In 10²¹ V/m², Vzz comes out as +1.83 (asymmetry 0.00) at Pd. That isn't given as a value, since it's what is left of large parts that cancel, on which our codes have disagreed."]}, "run_times": {"this_property": ["r²SCAN single point with electric field gradients (8 atoms, 325 k-points): 7 s on 4 vCPUs (AMD EPYC)."]}}